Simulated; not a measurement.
{"series": "Exchange of H in SiH3(SiH3) with a co-reactant, in the gas", "what_changes": "the co-reactant", "about": "These values are gathered from the members' own records, and the series may have further members that aren't given here. A pair of members is compared in the methods that have both. The methods disagree on it if two put it in opposite orders, each by more than any stated margin, and it's otherwise too close to tell if one is within that margin. Signs are counted likewise. A percentage is null where the mean size is within the margin. Agreement between methods doesn't show that they're right.", "quantities": [{"quantity": "the reaction's enthalpy at 298 K, in kJ/mol", "methods_and_checks": ["Single points, in Gaussian bases, on PBE0-D3(BJ) structures, with shared vibrational and spin–orbit terms. CCSD(T) is in a triple-zeta basis, with MP2's correction to quadruple zeta. A member may never have been made. The check that follows covers only the members that are marked as within it. On 30 measured exchange enthalpies (nearly all the mean, per ligand, of replacing all of a centre's halides, methyls or hydrides with HF or water), ωB97M-V is off by a mean of 5 kJ/mol (11%), and passes the marks that were set beforehand."], "members": [{"member": "HF, which leaves F on the centre and gives H–H", "note": "It's within the check.", "ωB97M-V": -103.5, "PBE0-D3(BJ)": -93.2, "r²SCAN-D4": -107.5, "ωB97M(2)": -102.2, "CCSD(T)": -103.6}, {"member": "NH3, which leaves NH2 on the centre and gives H–H", "note": "It's within the check.", "ωB97M-V": -26.2, "PBE0-D3(BJ)": -21.6, "r²SCAN-D4": -27.3, "ωB97M(2)": -25.2, "CCSD(T)": -26.3}, {"member": "H2O, which leaves OH on the centre and gives H–H", "note": "It's within the check.", "ωB97M-V": -62.9, "PBE0-D3(BJ)": -55.1, "r²SCAN-D4": -65.8, "ωB97M(2)": -62.3, "CCSD(T)": -63.7}], "agreement": {"margin": 4.0, "all methods": {"on_each_member's_sign": {"agree": 3, "disagree": 0}, "on_each_pair's_order": {"agree": 3, "disagree": 0}}, "PBE0-D3(BJ) against ωB97M-V": {"on_each_member's_sign": {"agree": 3, "disagree": 0}, "on_each_pair's_order": {"agree": 3, "disagree": 0}, "mean_difference": 7.57, "mean_absolute_difference_as_percent_of_the_mean_size": 11.8, "mean_absolute_difference_in_changes_between_members_as_percent_of_their_mean_size": 7.4}, "r²SCAN-D4 against ωB97M-V": {"on_each_member's_sign": {"agree": 3, "disagree": 0}, "on_each_pair's_order": {"agree": 3, "disagree": 0}, "mean_difference": -2.67, "mean_absolute_difference_as_percent_of_the_mean_size": 4.2, "mean_absolute_difference_in_changes_between_members_as_percent_of_their_mean_size": 3.8}, "ωB97M(2) against ωB97M-V": {"on_each_member's_sign": {"agree": 3, "disagree": 0}, "on_each_pair's_order": {"agree": 3, "disagree": 0}, "mean_difference": 0.967, "mean_absolute_difference_as_percent_of_the_mean_size": 1.5, "mean_absolute_difference_in_changes_between_members_as_percent_of_their_mean_size": 0.9}, "CCSD(T) against ωB97M-V": {"on_each_member's_sign": {"agree": 3, "disagree": 0}, "on_each_pair's_order": {"agree": 3, "disagree": 0}, "mean_difference": -0.333, "mean_absolute_difference_as_percent_of_the_mean_size": 0.5, "mean_absolute_difference_in_changes_between_members_as_percent_of_their_mean_size": 0.9}}}, {"quantity": "the saddle point's enthalpy over the separate reactants at 298 K, in kJ/mol", "methods_and_checks": ["Single points, in Gaussian bases, on PBE0-D3(BJ) structures, with shared vibrational and spin–orbit terms. CCSD(T) is in a triple-zeta basis, with MP2's correction to quadruple zeta. A member may never have been made. The check that follows covers only the members that are marked as within it. A check on 9 measured activation energies (of β-hydride elimination from alkyls of B, Al and Ga, and of the decay of SiH4, Si2H6 and GeH4) missed its marks, as only 5 gave a saddle in PBE0. With ωB97M-V added for such saddles, 9 of the same cases give one, and ωB97M-V is off by a mean of 10 kJ/mol (6.3%), and most on Si2H6, whose saddle lies under its products. Its changes between like molecules are 83% off, and too few are clear for a verdict. Any complex of the two reactants isn't calculated here. Where a Lewis acid meets a base such as NH3 or H2O, the barrier from their complex can be higher by 100 kJ/mol or more."], "members": [{"member": "HF, which leaves F on the centre and gives H–H", "ωB97M-V": 128.2, "PBE0-D3(BJ)": 123.9, "r²SCAN-D4": 113.2, "ωB97M(2)": 135.5, "CCSD(T)": 141.9}, {"member": "NH3, which leaves NH2 on the centre and gives H–H", "ωB97M-V": 160.5, "PBE0-D3(BJ)": 145.7, "r²SCAN-D4": 146.3, "ωB97M(2)": 167.9, "CCSD(T)": 170.7}, {"member": "H2O, which leaves OH on the centre and gives H–H", "ωB97M-V": 149.6, "PBE0-D3(BJ)": 140.3, "r²SCAN-D4": 134.9, "ωB97M(2)": 157.2, "CCSD(T)": 160.6}], "agreement": {"margin": 4.0, "all methods": {"on_each_member's_sign": {"agree": 3, "disagree": 0}, "on_each_pair's_order": {"agree": 3, "disagree": 0}}, "PBE0-D3(BJ) against ωB97M-V": {"on_each_member's_sign": {"agree": 3, "disagree": 0}, "on_each_pair's_order": {"agree": 3, "disagree": 0}, "mean_difference": -9.47, "mean_absolute_difference_as_percent_of_the_mean_size": 6.5, "mean_absolute_difference_in_changes_between_members_as_percent_of_their_mean_size": 32.5}, "r²SCAN-D4 against ωB97M-V": {"on_each_member's_sign": {"agree": 3, "disagree": 0}, "on_each_pair's_order": {"agree": 3, "disagree": 0}, "mean_difference": -14.6, "mean_absolute_difference_as_percent_of_the_mean_size": 10.0, "mean_absolute_difference_in_changes_between_members_as_percent_of_their_mean_size": 2.5}, "ωB97M(2) against ωB97M-V": {"on_each_member's_sign": {"agree": 3, "disagree": 0}, "on_each_pair's_order": {"agree": 3, "disagree": 0}, "mean_difference": 7.43, "mean_absolute_difference_as_percent_of_the_mean_size": 5.1, "mean_absolute_difference_in_changes_between_members_as_percent_of_their_mean_size": 0.9}, "CCSD(T) against ωB97M-V": {"on_each_member's_sign": {"agree": 3, "disagree": 0}, "on_each_pair's_order": {"agree": 3, "disagree": 0}, "mean_difference": 11.6, "mean_absolute_difference_as_percent_of_the_mean_size": 8.0, "mean_absolute_difference_in_changes_between_members_as_percent_of_their_mean_size": 10.8}}}]}